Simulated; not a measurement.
{"formula": "CuInSe2", "space_group": "P-4m2", "property": "relaxed structure and formation energy", "method": {"name": "r²SCAN+rVV10", "program": "dft", "known_error": "On compounds with a large volume per atom in our tests, it missed measured formation enthalpies by 0.06 eV per atom and volumes by 1.7% on average. Its competing phases and elements may have used any of our builds. Put on one zero, their energies agreed within 0.13 meV per atom in nine of ten, but about one magnetic run in fifty ended in another state."}, "notes": ["A learned potential took the relaxation's first steps, and DFT finished it. No distortion of lower symmetry was looked for, except any that an order of spins or orbitals brings, so the crystal may be unstable against one.", "The hull is built from a list of measured and predicted phases of these elements, in the same method. Most of those were relaxed by a learned potential and then loosely by DFT, which in a few left the potential's cell as it was.", "In our tests the cohesive energies of 22 transition metals missed by 0.4 eV per atom on average, and a compound carries its elements' errors in proportion.", "The formation energy is relative to fcc Cu, fcc In and trigonal Se.", "The relaxed crystal is itself among the listed phases, one from the Materials Project.", "r²SCAN+rVV10 puts Cu's and Ag's filled d levels too high, so such a compound's gap is typically 0.6 to 1.1 eV too narrow, and can close."], "caution": "Some of these results are doubtful; see the notes after them.", "structure": {"cell": {"a": 4.104, "c": 5.751}, "sites": [["Cu", "1a", 0, 0, 0], ["In", "1c", 0.5, 0.5, 0.5], ["Se", "2g", 0, 0.5, 0.2197]], "relaxed_in": "r²SCAN+rVV10", "before_relaxation": {"source": "a calculated one from the Alexandria database", "space_group": "P-4m2", "cell": {"a": 4.174, "c": 5.838}, "sites": [["Cu", "1a", 0, 0, 0], ["In", "1c", 0.5, 0.5, 0.5], ["Se", "2g", 0, 0.5, 0.2189]]}}, "values": {"formation_energy_eV_per_atom": -0.535, "energy_above_hull_meV_per_atom": 0, "cohesive_energy_eV_per_atom": 3.58, "band_gap_eV": 0.0, "states_at_fermi_level_per_eV_per_atom": 0.003, "unenhanced_sommerfeld_coefficient_mJ_per_K2_per_mol_of_atoms": 0.007, "density_g_per_cm3": 5.77, "volume_Å3_per_atom": 24.21, "magnetic_order": "none", "dimensions_of_bonding": 3, "is_polar": false, "nearest_neighbours_Å": {"Cu–Se": 2.41, "In–Se": 2.61}, "neighbours": {"Cu": "4 Se at 2.41 Å [CuSe₄ tetrahedron, angles 106 to 117°]", "In": "4 Se at 2.61 Å [InSe₄ tetrahedron, angles 104 to 112°]", "Se": "2 Cu at 2.41 Å and 2 In at 2.61 Å"}, "lowest_mixture_of_other_formulas": [{"formula": "CuIn3Se5", "space_group": "P1", "share_of_atoms": 0.562, "formation_energy_eV_per_atom": -0.611, "structure_is_from": "the Materials Project"}, {"formula": "Cu2InSe3", "space_group": "Cc", "share_of_atoms": 0.375, "formation_energy_eV_per_atom": -0.429, "structure_is_from": "OQMD"}, {"formula": "Cu", "share_of_atoms": 0.062}], "energy_above_that_mixture_meV_per_atom": -31}, "measured": ["Measured on CuInSe2 (I-42d): band gap 1.01 eV.", "Measured on CuInSe2 (chalcopyrite, I-42d): band gap 1.05 eV (p-type).", "Measured on CuInSe2 (chalcopyrite, I-42d): band gap 0.98 eV.", "Measured on CuInSe2 (I-42d): cohesive energy 3.239 eV per atom (mass spectrometry).", "Measured on CuInSe2 (chalcopyrite, I-42d): density 5.77 g/cm³.", "Measured on CuInSe2 (I-42d): formation enthalpy -200 kJ/mol.", "Measured on CuInSe2 (I-42d): formation enthalpy -0.52 eV/atom.", "Measured on InCuSe2 (I-42d): volume 24.30 Å³/atom (293 K, diffraction).", "Measured on InCuSe2 (I-42d): volume 24.29 Å³/atom (diffraction)."], "notes_on_the_results": {"notes": ["The states at the Fermi level are averaged over about 0.1 eV. The mesh of k-points doesn't resolve so few, so they and the Sommerfeld coefficient are only rough.", "Through its 4 Se, Cu shares corners with 4 Cu (Cu–Se–Cu 117°) and 8 In. Through its 4 Se, In shares corners with 8 Cu and 4 In (In–Se–In 104°).", "Another structure of this formula, a measured one (COD 1563481) in space group I-42d, lies 2 meV per atom below the crystal, which counts as a tie, and has nearly the same volume.", "No lower state came from starting with parallel spins.", "Any gap is under 0.05 eV, as the valence and conduction bands touch or nearly do. They are at most 0.01 eV apart."]}, "run_times": {"relaxation_and_ground_state": ["The learned potential PET-MAD, first guess at the structure, which DFT may not use (4 atoms): 11 s on 4 vCPUs (AMD EPYC).", "r²SCAN+rVV10 single point, 4 runs (4 atoms): from 7 s (96 k-points, spin-polarised) to 11 s (360 k-points, spin-polarised, light settings) on 4 vCPUs (AMD EPYC), summing to 34 s.", "r²SCAN+rVV10 relaxation (4 atoms, 392 k-points, 5 steps): 10 s on 4 vCPUs (AMD EPYC).", "r²SCAN+rVV10 relaxation (4 atoms, 2,048 k-points, 4 steps): 13 s on 16 vCPUs (AMD EPYC).", "r²SCAN+rVV10 single point with band energies, 2 runs (4 atoms, 490 k-points): 9 s (bands at 3 k-points) and 17 s (bands at 205 k-points) on 4 vCPUs (AMD EPYC).", "r²SCAN+rVV10 single point with band energies (4 atoms, 490 k-points, bands at 655 k-points): 6 s on 16 vCPUs (AMD EPYC).", "Together these used 10 vCPU-minutes."]}}